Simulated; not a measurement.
{"subject": "A step of wet etching: the Ge–O bond of GeCl(OH)₂–OGeH₃, attacked in water by HF₂⁻, with 3 further water molecules", "context": "The cluster is a free molecule that stands for one site of GeO₂, with no lattice to hold it. The etchant is met in buffered and dilute HF. Clusters and etchants are crossed systematically, so this needn't be a workable etch, and one step's rate isn't a film's etch rate.", "cluster_smiles": "[OH][Ge:1]([OH])([Cl])[O:2][GeH3]", "etchant_smiles": "[F-:3].F", "numbered_atoms": "1 is the centre, 2 leaves it, and 3 or an atom like it attacks. Protons on N, O, S and halogens are free to move, so the names are of the starting forms.", "total_charge": -1, "method": {"search": "A learned potential (OrbMol-v2), with a correction for the solvent that we fitted to DFT, searched at random for the complexes, intermediates and saddles, with protons passing directly or by way of the other molecules. It kept only paths on which the named etchant breaks the named bond, though a water may bind the centre too, and which leave the cluster's other bonds whole. So an attack by another of the molecules, on another bond or on a capping group may be faster. Most of that search ran on a quicker network that we taught to copy the potential, which then refined the lowest. All structures are closed shells, so no path by way of radicals, or of the solid's own electrons and holes, was searched.", "structures_and_vibrations": "B3LYP-D4 in PySCF, in a C-PCM continuum of water with SMD's radii (but at least 2 Å for metals), then converged the lowest candidates, followed each saddle downhill to both its ends by relaxations in short steps, and gave the vibrations, by differences of its forces. Its basis is def2-SVP on H to F, and def2-TZVP on heavier atoms without the main groups' f functions, with diffuse functions on N, chalcogens and halogens. Every structure, vibration and energy here is from DFT or beyond. ", "energies": "Final energies are single points by PySCF, in the def2-TZVPD basis with density fitting, in SMD's continuum of water at 25 °C, with SMD18's radii for Br and I and at least 2 Å for each metal. Elements past Kr have def2's scalar-relativistic core potentials, and there is no other relativity, no spin–orbit coupling and no counterpoise correction. The second continuum is C-PCM, with 1.2 times the van der Waals radii (1.32 Å for H, and at least 2.4 Å for metals) and no surface tensions. The values in a vacuum are on the same structures. There most ions with two or more negative charges don't bind their last electrons, which only the basis holds in. CCSD(T) is a composite estimate of its basis limit in a vacuum, with ωB97M-V's solvation energy added: Hartree–Fock in quadruple zeta, MP2's correlation extrapolated from triple and quadruple zeta (both by PySCF), and Psi4's DLPNO-CCSD(T) less its local MP2 in triple zeta, with its normal cut-offs, but for a tight one on pairs and looser ones on triples. The bases are jun-cc-pV(n+d)Z for H, B to F and Al to Cl, cc-pwCVnZ for the d block, and aug-cc-pwCVnZ less its highest diffuse shell for the heavier p block, with core potentials from Cu on. The d block's outer cores and the heavier p block's d shells are correlated, and other cores are frozen. On 14 small reactions of ours, the local approximation was 0.014 eV (0.6% of their mean size) from canonical CCSD(T) on average, and at most 0.04 eV (3%), and bound every complex a little too weakly.", "charges_and_bond_orders": "Charges, Wiberg's bond orders (both in intrinsic atomic orbitals) and frontier levels are ωB97M-V's in SMD. Atoms are numbered by their lines in that point's own structure, and angles are in degrees.", "free_energies": "A free energy adds to each method's energy the zero-point and thermal terms of a rigid rotor and harmonic oscillator, with Grimme's free-rotor entropy for soft modes, at 1 mol/L. Each state is the lowest arrangement that was found for it, with no symmetry number or entropy of conformers, so values are for one bond. Changes of conformer and of hydrogen bonds, the moves of protons away from an intermediate's centre or within the reactants' and products' complexes, and a metal's uptake of water are all taken to be fast.", "barriers_and_rates": "The barrier is the largest rise in free energy along the path, from the separate reactants, their complex, or any intermediate that is reached before that rise's top. B3LYP-D4, with estimated thermal terms, judges which minima off the path are so reached. But where such a minimum seemed deep enough to raise the barrier, and its way in lay within about 30 kJ/mol of that top, ωB97M-V at 25 °C settles it for all methods. Every method's barrier is along the path that is lowest by ωB97M-V, which needn't be its own lowest. Rates are Eyring's, with no tunnelling or recrossing. The continuum is that of pure water at 25 °C at every temperature, which is a rough stand-in for a hot or concentrated bath, and its own entropy is counted in the energy. Bringing molecules together costs a gas's entropy here, so a barrier from the separate reactants probably grows too fast with temperature, by roughly 15 kJ/mol in 100 K, and these rates give no reliable activation energy."}, "known_errors": "These calculations missed their check against measurements, in every method. On 31 measured rates of molecules in water, ωB97M-V's barriers are 13 kJ/mol (17%) off on average, which is over a hundredfold in rate. It orders 49 of 53 clearly different pairs of molecules' rates rightly, but its differences are about as far off as the measured ones are large. Against 19 etch rates of Si, Ge and their compounds, each taken as one site's barrier, it's 27 kJ/mol (30%) off, and orders only 16 of 21 clear pairs rightly, so it doesn't predict selectivities. Its 22 activation energies are 30 kJ/mol (51%) too low on average. No molecule tested an oxidation, fluoride's attack on Si, or any bond of Si or Ge but Si–O, and nothing tested HfO₂, ZrO₂, a low-k film or any III–V compound but AlN. In our own tests, three new searches in place of the one, with an earlier and less thorough way of following them up, moved 102 barriers by 4 kJ/mol (6%) on average, 13 of them by over 10, and by at most 26. Converging and vibrating the structures again in a triple-zeta basis on every atom moved 21 smaller cases' barriers by 1.2 kJ/mol (1.4%) on average, and by at most 4. The forces leave out the grid's response. Adding it, on a finer grid, moved 34 structures' free energies by 0.3 kJ/mol on average (0.4% of a typical barrier), and by at most 3.", "separate_reactants": {"about": "The zero of every level is the cluster alone at 1 mol/L, and the etchant together with its waters at 1 mol/L, each in the continuum. The etchant's waters are arranged as in a further search, for forms with fewer hydrogen bonds, whose softer vibrations lower the free energy. ", "cluster": {"centre": "Ge2", "centre's_charge": 1.62, "centre's_neighbours": [{"atoms": "Ge2–O5", "group": "O(Ge), which leaves", "length_ang": 1.748, "bond_order": 0.82, "charge": -0.94, "hydrogen_bonds_accepted": 0}, {"atoms": "Ge2–O1", "group": "OH", "length_ang": 1.77, "bond_order": 0.79, "charge": -0.86, "hydrogen_bonds_accepted": 0, "angle_from_the_leaving_atom": 114}, {"atoms": "Ge2–O3", "group": "OH", "length_ang": 1.767, "bond_order": 0.79, "charge": -0.86, "hydrogen_bonds_accepted": 0, "angle_from_the_leaving_atom": 112}, {"atoms": "Ge2–Cl4", "group": "Cl", "length_ang": 2.179, "bond_order": 0.82, "charge": -0.36, "hydrogen_bonds_accepted": 0, "angle_from_the_leaving_atom": 109}], "highest_filled_eV": -10.974, "lowest_empty_eV": 0.401}, "etchant_with_its_waters": {"molecules": "HF₂⁻ + 3 H₂O", "highest_filled_eV": -11.33, "imaginary_modes_counted_as_real_per_cm": ["52i"]}}, "mechanism": "associative: the centre takes a new group, and the bond breaks afterwards", "lowest_path_found": [{"point": "the reactants' complex", "molecules": "Ge₂H₅O₃Cl + HF₂⁻ + 3 H₂O", "free_energy_at_25_C_kJ_per_mol": {"ωB97M-V": 19.3, "PBE0-D3(BJ)": 13.1, "r²SCAN-D4": 7.8, "LC-ωPBE-D3(BJ)": 23.5, "ωB97M-V in C-PCM": 12.5}, "energy_without_thermal_terms_by_ωB97M-V_kJ_per_mol": -61.1, "centre": "Ge2", "centre's_charge": 1.6, "centre's_neighbours": [{"atoms": "Ge2–O5", "group": "O(Ge), which leaves", "length_ang": 1.767, "bond_order": 0.77, "charge": -0.92, "hydrogen_bonds_accepted": 1}, {"atoms": "Ge2–O1", "group": "OH", "length_ang": 1.761, "bond_order": 0.82, "charge": -0.89, "hydrogen_bonds_accepted": 0, "angle_from_the_leaving_atom": 110}, {"atoms": "Ge2–O3", "group": "OH", "length_ang": 1.767, "bond_order": 0.8, "charge": -0.89, "hydrogen_bonds_accepted": 0, "angle_from_the_leaving_atom": 112}, {"atoms": "Ge2–Cl4", "group": "Cl", "length_ang": 2.17, "bond_order": 0.85, "charge": -0.35, "hydrogen_bonds_accepted": 0, "angle_from_the_leaving_atom": 110}]}, {"point": "saddle 1", "what": "Between the two ends of its descents, Ge2–F7 forms.", "unstable_mode_per_cm": "93i", "that_mode_mostly_changes": ["Ge2–F7"], "free_energy_at_25_C_kJ_per_mol": {"ωB97M-V": 32.0, "PBE0-D3(BJ)": 36.3, "r²SCAN-D4": 26.5, "LC-ωPBE-D3(BJ)": 42.1, "ωB97M-V in C-PCM": 23.2}, "energy_without_thermal_terms_by_ωB97M-V_kJ_per_mol": -49.4, "centre": "Ge2", "centre's_charge": 1.6, "centre's_neighbours": [{"atoms": "Ge2–O5", "group": "O(Ge), which leaves", "length_ang": 1.768, "bond_order": 0.76, "charge": -0.91, "hydrogen_bonds_accepted": 1}, {"atoms": "Ge2–O1", "group": "OH", "length_ang": 1.781, "bond_order": 0.78, "charge": -0.86, "hydrogen_bonds_accepted": 0, "angle_from_the_leaving_atom": 120}, {"atoms": "Ge2–O3", "group": "OH", "length_ang": 1.765, "bond_order": 0.8, "charge": -0.89, "hydrogen_bonds_accepted": 0, "angle_from_the_leaving_atom": 117}, {"atoms": "Ge2–Cl4", "group": "Cl", "length_ang": 2.227, "bond_order": 0.75, "charge": -0.43, "hydrogen_bonds_accepted": 0, "angle_from_the_leaving_atom": 100}, {"atoms": "Ge2–F7", "group": "F", "length_ang": 2.401, "bond_order": 0.15, "charge": -0.61, "hydrogen_bonds_accepted": 2, "angle_from_the_leaving_atom": 81}]}, {"point": "intermediate 1", "what": "an adduct", "molecules": "Ge₂H₅O₃ClF⁻ + HF + 3 H₂O", "free_energy_at_25_C_kJ_per_mol": {"ωB97M-V": 6.1, "PBE0-D3(BJ)": 7.3, "r²SCAN-D4": -5.8, "LC-ωPBE-D3(BJ)": 17.4, "ωB97M-V in C-PCM": -7.4}, "energy_without_thermal_terms_by_ωB97M-V_kJ_per_mol": -81.9, "centre": "Ge2", "centre's_charge": 1.66, "centre's_neighbours": [{"atoms": "Ge2–O5", "group": "O(Ge), which leaves", "length_ang": 1.783, "bond_order": 0.73, "charge": -0.91, "hydrogen_bonds_accepted": 1}, {"atoms": "Ge2–O1", "group": "OH", "length_ang": 1.803, "bond_order": 0.72, "charge": -0.83, "hydrogen_bonds_accepted": 1, "angle_from_the_leaving_atom": 118}, {"atoms": "Ge2–O3", "group": "OH", "length_ang": 1.795, "bond_order": 0.75, "charge": -0.87, "hydrogen_bonds_accepted": 0, "angle_from_the_leaving_atom": 119}, {"atoms": "Ge2–Cl4", "group": "Cl", "length_ang": 2.427, "bond_order": 0.51, "charge": -0.56, "hydrogen_bonds_accepted": 0, "angle_from_the_leaving_atom": 93}, {"atoms": "Ge2–F8", "group": "F", "length_ang": 1.845, "bond_order": 0.48, "charge": -0.61, "hydrogen_bonds_accepted": 1, "angle_from_the_leaving_atom": 92}]}, {"point": "saddle 2", "what": "Between the two ends of its descents, H18 moves from F7 to O5.", "unstable_mode_per_cm": "81i", "that_mode_mostly_changes": ["O5–H18", "F7–H18"], "free_energy_at_25_C_kJ_per_mol": {"ωB97M-V": 24.9, "PBE0-D3(BJ)": 31.1, "r²SCAN-D4": 13.2, "LC-ωPBE-D3(BJ)": 37.3, "ωB97M-V in C-PCM": 20.1}, "energy_without_thermal_terms_by_ωB97M-V_kJ_per_mol": -55.8, "centre": "Ge2", "centre's_charge": 1.64, "centre's_neighbours": [{"atoms": "Ge2–O5", "group": "O(Ge), which leaves", "length_ang": 1.917, "bond_order": 0.51, "charge": -0.84, "hydrogen_bonds_accepted": 2}, {"atoms": "Ge2–O1", "group": "OH", "length_ang": 1.777, "bond_order": 0.79, "charge": -0.88, "hydrogen_bonds_accepted": 0, "angle_from_the_leaving_atom": 95}, {"atoms": "Ge2–O3", "group": "OH", "length_ang": 1.808, "bond_order": 0.71, "charge": -0.84, "hydrogen_bonds_accepted": 1, "angle_from_the_leaving_atom": 88}, {"atoms": "Ge2–Cl4", "group": "Cl", "length_ang": 2.343, "bond_order": 0.63, "charge": -0.51, "hydrogen_bonds_accepted": 0, "angle_from_the_leaving_atom": 174}, {"atoms": "Ge2–F8", "group": "F", "length_ang": 1.791, "bond_order": 0.57, "charge": -0.59, "hydrogen_bonds_accepted": 0, "angle_from_the_leaving_atom": 88}], "other_changing_bonds": [{"atoms": "O5–H18", "length_ang": 1.251, "bond_order": 0.38}, {"atoms": "F7–H18", "length_ang": 1.111, "bond_order": 0.44}]}, {"point": "intermediate 2", "what": "an adduct", "molecules": "Ge₂H₆O₃ClF + F⁻ + 3 H₂O", "free_energy_at_25_C_kJ_per_mol": {"ωB97M-V": 24.6, "PBE0-D3(BJ)": 28.4, "r²SCAN-D4": 14.4, "LC-ωPBE-D3(BJ)": 32.8, "ωB97M-V in C-PCM": 18.6}, "energy_without_thermal_terms_by_ωB97M-V_kJ_per_mol": -64.1, "centre": "Ge2", "centre's_charge": 1.61, "centre's_neighbours": [{"atoms": "Ge2–O5", "group": "OH(Ge), which leaves", "length_ang": 1.996, "bond_order": 0.42, "charge": -0.81, "hydrogen_bonds_accepted": 0}, {"atoms": "Ge2–O1", "group": "OH", "length_ang": 1.778, "bond_order": 0.78, "charge": -0.89, "hydrogen_bonds_accepted": 0, "angle_from_the_leaving_atom": 92}, {"atoms": "Ge2–O3", "group": "OH", "length_ang": 1.796, "bond_order": 0.74, "charge": -0.85, "hydrogen_bonds_accepted": 1, "angle_from_the_leaving_atom": 89}, {"atoms": "Ge2–Cl4", "group": "Cl", "length_ang": 2.214, "bond_order": 0.78, "charge": -0.38, "hydrogen_bonds_accepted": 0, "angle_from_the_leaving_atom": 88}, {"atoms": "Ge2–F8", "group": "F", "length_ang": 1.834, "bond_order": 0.51, "charge": -0.64, "hydrogen_bonds_accepted": 0, "angle_from_the_leaving_atom": 177}]}, {"point": "saddle 3", "what": "Between the two ends of its descents, Ge2–O5 breaks.", "unstable_mode_per_cm": "58i", "that_mode_mostly_changes": ["Ge2–O5"], "free_energy_at_25_C_kJ_per_mol": {"ωB97M-V": 36.2, "PBE0-D3(BJ)": 37.9, "r²SCAN-D4": 28.6, "LC-ωPBE-D3(BJ)": 43.6, "ωB97M-V in C-PCM": 36.2}, "energy_without_thermal_terms_by_ωB97M-V_kJ_per_mol": -42.3, "centre": "Ge2", "centre's_charge": 1.66, "centre's_neighbours": [{"atoms": "Ge2–O5", "group": "OH(Ge), which leaves", "length_ang": 2.845, "bond_order": 0.07, "charge": -0.84, "hydrogen_bonds_accepted": 2}, {"atoms": "Ge2–O1", "group": "OH", "length_ang": 1.764, "bond_order": 0.8, "charge": -0.85, "hydrogen_bonds_accepted": 0, "angle_from_the_leaving_atom": 68}, {"atoms": "Ge2–O3", "group": "OH", "length_ang": 1.746, "bond_order": 0.85, "charge": -0.88, "hydrogen_bonds_accepted": 0, "angle_from_the_leaving_atom": 83}, {"atoms": "Ge2–Cl4", "group": "Cl", "length_ang": 2.16, "bond_order": 0.85, "charge": -0.33, "hydrogen_bonds_accepted": 0, "angle_from_the_leaving_atom": 84}, {"atoms": "Ge2–F8", "group": "F", "length_ang": 1.765, "bond_order": 0.61, "charge": -0.58, "hydrogen_bonds_accepted": 0, "angle_from_the_leaving_atom": 169}]}, {"point": "the products' complex", "molecules": "GeH₂O₂ClF₂⁻ + GeH₄O + 3 H₂O", "free_energy_at_25_C_kJ_per_mol": {"ωB97M-V": -1.3, "PBE0-D3(BJ)": 4.3, "r²SCAN-D4": -10.8, "LC-ωPBE-D3(BJ)": 11.5, "ωB97M-V in C-PCM": -8.5}, "energy_without_thermal_terms_by_ωB97M-V_kJ_per_mol": -94.1, "centre": "Ge2", "centre's_charge": 1.65, "centre's_neighbours": [{"atoms": "Ge2–O5", "group": "OH(Ge), which leaves", "length_ang": 4.563, "bond_order": 0, "charge": -0.88, "hydrogen_bonds_accepted": 1}, {"atoms": "Ge2–O1", "group": "OH", "length_ang": 1.8, "bond_order": 0.72, "charge": -0.84, "hydrogen_bonds_accepted": 1}, {"atoms": "Ge2–O3", "group": "OH", "length_ang": 1.8, "bond_order": 0.72, "charge": -0.83, "hydrogen_bonds_accepted": 1}, {"atoms": "Ge2–Cl4", "group": "Cl", "length_ang": 2.202, "bond_order": 0.8, "charge": -0.38, "hydrogen_bonds_accepted": 0}, {"atoms": "Ge2–F7", "group": "F", "length_ang": 1.855, "bond_order": 0.49, "charge": -0.64, "hydrogen_bonds_accepted": 0}, {"atoms": "Ge2–F8", "group": "F", "length_ang": 1.85, "bond_order": 0.48, "charge": -0.61, "hydrogen_bonds_accepted": 1}]}], "barrier": {"at_25_C_kJ_per_mol": {"ωB97M-V": 36.2, "PBE0-D3(BJ)": 37.9, "r²SCAN-D4": 34.5, "LC-ωPBE-D3(BJ)": 43.6, "ωB97M-V in C-PCM": 43.6}, "range_over_the_methods_kJ_per_mol": 9.1, "that_range_as_percent_of_ωB97M-V's_barrier": 25, "by_ωB97M-V_it_runs": "from the separate reactants to saddle 3", "its_parts_by_ωB97M-V_kJ_per_mol": {"energy_in_a_vacuum": -103.4, "the_continuum": 61.1, "zero_point_energy": 15.5, "thermal_enthalpy": -5.3, "minus_T_times_entropy": 68.3}, "the_same_rise_by_the_structures'_B3LYP-D4_kJ_per_mol": 43.0}, "rates": [{"celsius": 25, "barrier_by_ωB97M-V_kJ_per_mol": 36.2, "log10_of_the_rate_per_second_with_1_mol_per_L_of_etchant": {"ωB97M-V": 6.4, "PBE0-D3(BJ)": 6.2, "r²SCAN-D4": 6.8, "LC-ωPBE-D3(BJ)": 5.2, "ωB97M-V in C-PCM": 5.2}, "log10_of_the_dilute_rate_constant_from_the_separate_reactants_by_ωB97M-V_L_per_mol_s": 6.4}, {"celsius": 80, "barrier_by_ωB97M-V_kJ_per_mol": 48.4, "log10_of_the_rate_per_second_with_1_mol_per_L_of_etchant": {"ωB97M-V": 5.7, "PBE0-D3(BJ)": 5.5, "r²SCAN-D4": 6.8, "LC-ωPBE-D3(BJ)": 4.6, "ωB97M-V in C-PCM": 5.7}}], "net_reaction": {"about": "That bond's reaction with the neutral reagent, between separate molecules in the continuum with no explicit water, each at 1 mol/L but for water, which is pure. Against eight measured equilibria, ωB97M-V's net reactions are 28 kJ/mol (109%) too favourable for the four in which HF replaces a borate's OH, and 6 (47%) off on average for the rest. Against the NBS tables (Wagman et al., J. Phys. Chem. Ref. Data 11, Suppl. 2, 1982), ωB97M-V in SMD hydrates a lone HF 14 kJ/mol (43%) too weakly, and a water 4 kJ/mol (16%) too strongly, which by itself makes the side with HF too high.", "smiles": "F + [OH][Ge]([OH])([Cl])[O][GeH3] >> [OH][GeH3] + [OH][Ge]([OH])([F])[Cl]", "free_energy_at_25_C_kJ_per_mol": {"ωB97M-V": -18.7, "PBE0-D3(BJ)": -17.5, "r²SCAN-D4": -21.9, "LC-ωPBE-D3(BJ)": -17.2, "CCSD(T)": -13.1, "ωB97M-V in C-PCM": -14.1}, "energy_without_thermal_terms_by_ωB97M-V_kJ_per_mol": -10.3}, "other_saddles_or_held_points": {"about": "These are the structures' own B3LYP-D4 energies, with no thermal terms, above the reactants' complex. None is on the paths above.", "list": [{"between": ["the products' complex", "an adduct"], "is_a_saddle": true, "energy_kJ_per_mol": 23.6, "changing_bonds_ang": ["Ge–O 2.86"]}, {"between": ["an adduct", "an adduct"], "is_a_saddle": true, "energy_kJ_per_mol": 35.0, "changing_bonds_ang": ["O–H 1.46", "O–H 1.23", "O–H 1.05", "O–H 1.19"]}, {"between": ["the products' complex", "intermediate 1"], "is_a_saddle": true, "energy_kJ_per_mol": 42.6, "changing_bonds_ang": ["Ge–O 2.82"]}, {"between": ["intermediate 1", "an adduct"], "is_a_saddle": true, "energy_kJ_per_mol": 45.1, "changing_bonds_ang": ["Ge–F 2.35", "F–H 1.15", "O–H 1.20"]}]}, "starts_in_the_search": 9050, "series": ["Ge–OGeH₃, with OH or Cl on the centre, in which what changes is the number of Cl groups on the centre", "GeCl(OH)₂–OGeH₃ with each etchant"], "structures_ang": {"the separate cluster": ["O -0.994 -0.337 2.290", "Ge -0.953 -0.440 0.524", "O -1.861 -1.930 0.244", "Cl -1.999 1.265 -0.340", "O 0.660 -0.528 -0.144", "Ge 1.703 0.729 -0.987", "H -0.511 0.433 2.636", "H -1.885 -2.186 -0.693", "H 1.731 1.970 -0.084", "H 1.052 1.004 -2.349", "H 3.057 0.020 -1.094"], "the reactants' complex": ["O -1.042 2.254 -0.878", "Ge -1.358 1.322 0.582", "O -2.183 -0.220 0.333", "Cl -2.764 2.532 1.708", "O 0.138 1.129 1.502", "Ge 0.423 0.243 3.091", "F -0.616 -2.162 -0.429", "F 1.616 -2.239 0.178", "O 0.730 1.016 -2.421", "O 2.260 0.414 -0.200", "O -0.591 -1.356 -2.968", "H -0.384 1.795 -1.488", "H -1.558 -0.952 0.068", "H 1.949 0.260 3.216", "H -0.287 1.064 4.177", "H -0.160 -1.167 2.939", "H -1.507 -1.173 -3.225", "H 0.601 -2.210 -0.084", "H 1.361 0.763 -1.704", "H 2.161 -0.555 -0.093", "H 1.581 0.773 0.412", "H -0.650 -1.704 -2.045", "H 0.278 0.174 -2.670"], "saddle 1": ["O -2.085 1.319 1.885", "Ge -0.576 1.476 0.952", "O -0.738 2.166 -0.664", "Cl 0.240 3.206 2.092", "O 0.736 0.317 1.198", "Ge 0.620 -1.442 1.707", "F -1.608 -0.450 -0.043", "F -3.074 -2.208 0.563", "O 1.023 1.093 -2.391", "O -0.377 -1.274 -2.240", "O 2.926 0.870 -0.373", "H -2.595 0.579 1.513", "H -0.087 1.773 -1.316", "H 0.624 -2.299 0.437", "H -0.643 -1.608 2.558", "H 1.907 -1.627 2.527", "H -2.450 -1.463 0.317", "H 0.597 0.204 -2.438", "H 1.786 0.977 -1.779", "H -1.046 -1.351 -2.937", "H -0.876 -0.990 -1.434", "H 3.491 0.083 -0.394", "H 2.203 0.649 0.261"], "intermediate 1": ["O 1.298 -0.143 -1.676", "Ge 1.341 -0.973 -0.075", "O 2.818 -1.774 0.558", "Cl 0.727 -3.039 -1.190", "O -0.143 -0.963 0.913", "Ge -1.037 -2.371 1.670", "F -2.648 1.423 -1.172", "F 1.931 0.606 0.676", "O -1.558 1.326 0.953", "O -0.131 2.199 -2.194", "O 0.554 2.962 0.411", "H 1.055 -0.782 -2.366", "H 2.832 -2.704 0.281", "H -2.056 -2.891 0.648", "H -0.002 -3.425 2.078", "H -1.716 -1.710 2.879", "H -0.849 2.018 0.876", "H -2.194 1.365 -0.229", "H -1.047 0.471 0.970", "H 0.372 1.366 -2.044", "H -1.056 1.956 -1.991", "H 1.163 2.210 0.571", "H 0.346 2.873 -0.548"], "saddle 2": ["O -0.952 -0.173 -1.982", "Ge 0.144 1.026 -1.264", "O 1.943 0.850 -1.204", "Cl 0.315 2.121 -3.328", "O 0.068 0.293 0.505", "Ge 1.003 1.049 1.919", "F 0.239 -2.053 0.696", "F -0.592 2.517 -0.597", "O -2.673 0.267 1.253", "O -2.302 -1.999 -0.356", "O 2.674 -1.829 -0.665", "H -1.382 -0.793 -1.342", "H 2.347 1.222 -2.005", "H 0.004 1.043 3.083", "H 1.404 2.457 1.478", "H 2.200 0.122 2.157", "H -1.726 0.393 1.025", "H 0.151 -0.952 0.588", "H -3.134 0.981 0.787", "H -1.471 -2.281 0.076", "H -2.637 -1.292 0.239", "H 1.869 -2.080 -0.172", "H 2.506 -0.889 -0.890"], "intermediate 2": ["O 1.895 0.638 -0.333", "Ge 1.440 -0.411 1.029", "O 0.570 -1.963 0.781", "Cl 1.960 0.286 3.065", "O -0.323 0.503 1.238", "Ge -0.730 2.242 1.715", "F -1.989 -1.150 0.660", "F 3.038 -1.304 0.925", "O 0.649 -2.583 -1.953", "O -0.176 1.575 -1.864", "O -1.541 -0.789 -1.939", "H -1.130 -0.129 1.011", "H -0.411 -1.841 0.780", "H -1.917 2.609 0.818", "H 0.545 3.028 1.407", "H -1.083 2.208 3.206", "H 1.110 1.045 -0.781", "H 0.730 -2.441 -0.982", "H 1.442 -2.171 -2.327", "H -0.729 0.751 -1.901", "H -0.757 2.251 -1.484", "H -0.798 -1.419 -2.075", "H -1.796 -0.935 -0.994"], "saddle 3": ["O 2.613 0.908 -0.849", "Ge 2.501 -0.542 0.150", "O 1.493 -1.877 -0.348", "Cl 2.438 -0.136 2.270", "O 0.047 0.895 0.108", "Ge -0.471 2.102 1.377", "F -1.005 -1.492 -0.033", "F 4.122 -1.207 -0.068", "O -1.372 -1.702 2.586", "O -0.859 1.348 -2.544", "O -2.033 -1.218 -2.438", "H -0.493 0.063 0.100", "H 0.500 -1.743 -0.218", "H -0.663 1.355 2.706", "H -1.779 2.749 0.891", "H 0.694 3.096 1.422", "H 1.723 1.316 -0.822", "H -1.153 -0.816 2.911", "H -1.253 -1.637 1.607", "H -1.290 0.469 -2.626", "H -0.494 1.326 -1.635", "H -1.605 -1.869 -3.013", "H -1.660 -1.389 -1.534"], "the products' complex": ["O -1.925 0.199 0.943", "Ge -0.621 1.044 1.851", "O 1.074 1.211 1.271", "Cl -1.109 1.848 3.843", "O 0.610 -0.476 -2.271", "Ge 0.134 1.277 -2.436", "F -1.072 2.654 1.047", "F -0.152 -0.581 2.601", "O -1.322 -1.870 -0.862", "O 2.260 -0.878 -0.122", "O 0.518 -2.763 1.028", "H -2.411 0.847 0.406", "H -0.150 -2.599 0.320", "H 1.157 2.123 -1.663", "H 0.161 1.565 -3.946", "H -1.285 1.421 -1.863", "H 1.913 -0.120 0.400", "H -0.678 -1.411 -1.453", "H 1.270 -0.605 -1.541", "H -1.592 -1.166 -0.231", "H 1.152 2.010 0.724", "H 0.292 -2.085 1.696", "H 1.777 -1.647 0.258"]}, "run_times": ["search by a learned potential (OrbMol-v2) plus a model of solvation, 3 runs (11 to 23 atoms): 62 to 1,110 s each on 16 vCPUs (AMD EPYC).", "convergence of saddles, with the descents to their ends, by B3LYP-D4 in C-PCM water, in PySCF, 7 runs (23 atoms): 397 to 793 s each on 8 vCPUs (AMD EPYC, Intel Xeon).", "relaxation of the lowest candidates by B3LYP-D4 in C-PCM water, in PySCF, 4 runs (23 atoms): 328 to 427 s each on 8 vCPUs (AMD EPYC, Intel Xeon).", "vibrations by B3LYP-D4 in C-PCM water, in PySCF, 8 runs (11 to 23 atoms): 120 to 1,357 s each on 16 vCPUs (AMD EPYC, Intel Xeon).", "def2-TZVPD single points in PySCF, in four functionals in SMD water, and in ωB97M-V also in C-PCM and a vacuum, 16 runs (2 to 23 atoms): 11 to 1,145 s each on 4 vCPUs (AMD EPYC, Intel Xeon).", "relaxation of the lowest candidates by B3LYP-D4 in C-PCM water, in PySCF, 5 runs (2 to 12 atoms): 12 to 314 s each on 4 vCPUs (AMD EPYC).", "vibrations by B3LYP-D4 in C-PCM water, in PySCF, 4 runs (2 to 12 atoms): 7 to 189 s each on 4 vCPUs (AMD EPYC).", "search by a learned potential (OrbMol-v2) plus a model of solvation, 3 runs (2 to 7 atoms): 11 to 111 s each on 4 vCPUs (AMD EPYC)."]}